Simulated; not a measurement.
{"formula": "CaHfGe2O7", "space_group": "C2", "property": "phonon spectrum", "method": {"name": "harmonic phonons by finite displacements in r²SCAN", "program": "Our DFT code for the forces and phonopy 4.13 for the interpolation, with our own scripts for the force constants and sums", "known_error": "In our tests of r²SCAN, 11 of 136 crystals with a measured structure had an imaginary mode, and in 7 crystals whose lowest mode was at 20i to 73i cm⁻¹, VASP's lay within 9 cm⁻¹ of it."}, "notes": ["The LO–TO splitting is from Born charges and ε∞ found by perturbation theory in our DFT code with r²SCAN.", "The optical frequencies at Γ are without the shift of the longitudinal modes.", "The zone's boundary is listed only where a wave doubles the cell.", "A negative frequency is an imaginary one.", "Wavevectors q are in the reciprocal axes of the conventional cell. After ≡ comes the shortest equivalent one.", "The values leave out spin–orbit coupling.", "The remaining notes are on the crystal's structure and ground state.", "The gap in r²SCAN is typically 20 to 30% too narrow, by our tests."], "caution": "Some of these results are doubtful; see the notes after them.", "structure": {"cell": {"a": 6.995, "b": 8.765, "c": 4.871, "beta": 101.55}, "sites": [["Ca", "2a", 0, 0, 0], ["Hf", "2a", 0, 0.6055, 0], ["Ge", "4c", 0.2196, 0.2814, 0.42], ["O", "2b", 0, 0.2098, 0.5], ["O", "4c", 0.1109, 0.7907, 0.2673], ["O", "4c", 0.1874, 0.4514, 0.2303], ["O", "4c", 0.2299, 0.6336, 0.7959]], "relaxed_in": "r²SCAN", "starting_structure": "a calculated one from the Open Quantum Materials Database"}, "values": {"has_imaginary_modes": null, "highest_frequency_cm-1": 919, "optical_frequencies_at_gamma_cm-1": [42, 112, 128, 160, 163, 182, 189, 189, 236, 260, 271, 288, 304, 321, 336, 341, 355, 382, 413, 420, 472, 494, 541, 735, 751, 753, 791, 791, 877, 893], "highest_longitudinal_frequency_at_gamma_cm-1": 919, "frequencies_at_zone_boundary_cm-1": {"q = (1/2, 1/2, 1/2)": [34, 79, 92, 110, 126, 136, 141, 167, 181, 200, 216, 244, 247, 265, 287, 303, 314, 330, 351, 375, 395, 432, 450, 453, 508, 530, 731, 759, 760, 788, 846, 890, 907], "q = (1/2, 1/2, 0)": [39, 51, 104, 113, 124, 135, 144, 150, 183, 200, 232, 246, 256, 264, 295, 311, 325, 335, 345, 360, 368, 410, 436, 471, 533, 565, 739, 749, 790, 793, 833, 886, 914], "q = (1, 0, 0) ≡ (0, 1, 0)": [48, 81, 124, 126, 134, 140, 143, 169, 190, 220, 220, 222, 262, 278, 284, 305, 313, 326, 342, 351, 389, 414, 416, 482, 512, 568, 722, 761, 790, 795, 843, 896, 903], "q = (1, 0, 1/2) ≡ (0, 1, 1/2)": [70, 73, 92, 93, 121, 127, 150, 158, 166, 190, 197, 244, 246, 263, 278, 300, 309, 334, 344, 398, 399, 420, 429, 475, 505, 534, 731, 757, 759, 789, 845, 881, 902], "q = (0, 0, 1/2)": [80, 89, 110, 114, 127, 138, 142, 162, 196, 212, 227, 246, 247, 253, 261, 284, 322, 363, 369, 375, 382, 408, 424, 461, 512, 539, 746, 754, 782, 790, 840, 897, 909]}, "dispersion_cm-1": {"(ζ, 0, 0)": {"ζ = 0": [0, 0, 0, 51, 118, 128, 160, 163, 184, 189, 194, 236, 260, 288, 293, 321, 322, 341, 354, 368, 382, 413, 430, 472, 541, 563, 735, 751, 791, 791, 836, 877, 919], "ζ = 1/12*": [-3, 17, 29, 52, 117, 129, 159, 165, 181, 185, 196, 236, 263, 288, 293, 320, 323, 341, 354, 368, 381, 413, 431, 471, 541, 564, 735, 750, 791, 792, 836, 877, 919], "ζ = 1/2*": [59, 79, 91, 108, 117, 134, 142, 161, 175, 196, 203, 247, 272, 281, 302, 312, 324, 335, 344, 360, 370, 413, 439, 457, 533, 568, 737, 750, 790, 795, 835, 882, 914], "ζ = 1": [48, 81, 124, 126, 134, 140, 143, 169, 190, 220, 220, 222, 262, 278, 284, 305, 313, 326, 342, 351, 389, 414, 416, 482, 512, 568, 722, 761, 790, 795, 843, 896, 903]}, "(0, ζ, 0)": {"ζ = 0": [0, 0, 0, 42, 112, 128, 160, 163, 182, 189, 210, 236, 265, 271, 289, 304, 322, 336, 350, 355, 394, 420, 423, 494, 537, 542, 735, 753, 790, 791, 849, 893, 895], "ζ = 1/6*": [-16, 23, 36, 49, 116, 129, 159, 164, 182, 189, 212, 237, 261, 272, 289, 304, 321, 334, 350, 355, 394, 420, 423, 493, 533, 547, 734, 753, 791, 791, 849, 894, 895], "ζ = 1/2*": [23, 46, 86, 93, 133, 139, 153, 171, 180, 197, 221, 238, 248, 279, 289, 304, 316, 324, 348, 355, 391, 419, 421, 488, 521, 559, 728, 757, 790, 793, 846, 896, 899], "ζ = 1": [48, 81, 124, 126, 134, 140, 143, 169, 190, 220, 220, 222, 262, 278, 284, 305, 313, 326, 342, 351, 389, 414, 416, 482, 512, 568, 722, 761, 790, 795, 843, 896, 903]}, "(0, 0, ζ)": {"ζ = 0": [0, 0, 0, 59, 113, 128, 160, 163, 185, 189, 191, 260, 264, 288, 302, 321, 334, 341, 343, 358, 382, 413, 423, 472, 494, 541, 750, 751, 790, 791, 877, 880, 895], "ζ = 1/24*": [-6, 11, 21, 60, 113, 128, 159, 164, 185, 190, 191, 260, 264, 288, 300, 322, 333, 342, 344, 358, 382, 413, 423, 472, 494, 541, 749, 751, 789, 792, 873, 883, 895], "ζ = 1/4*": [52, 63, 72, 105, 118, 126, 150, 176, 177, 194, 208, 255, 260, 268, 286, 308, 324, 349, 360, 365, 385, 411, 423, 464, 504, 540, 747, 754, 782, 794, 852, 896, 901], "ζ = 1/2": [80, 89, 110, 114, 127, 138, 142, 162, 196, 212, 227, 246, 247, 253, 261, 284, 322, 363, 369, 375, 382, 408, 424, 461, 512, 539, 746, 754, 782, 790, 840, 897, 909]}}, "density_of_states": {"bin_width_cm-1": 50, "percent_of_modes": [2, 7, 11, 10, 7, 10, 9, 8, 6, 3, 5, 1, 0, 0, 3, 9, 3, 3, 3], "percent_imaginary": "<0.1"}, "mean_frequency_cm-1": null, "zero_point_energy_meV_per_atom": null, "vibrational_entropy_J_per_K_mol_atoms": null, "isochoric_heat_capacity_J_per_K_mol_atoms": null}, "ground_state": {"method": "r²SCAN", "program": "our DFT code", "energy_above_hull_meV_per_atom": 0, "magnetic_order": "none"}, "notes_on_the_results": {"notes": ["The force constants are from frozen waves at 6 distinct wavevectors, on a superlattice that is at least 9 Å across. One more wave was calculated, where the interpolation was imaginary.", "It isn't settled whether any mode is imaginary. The lowest calculated mode is 3i cm⁻¹ at q = (0, 1/4, 0). That mode's stiffness is within the calculation's noise of zero. It has 33% of its kinetic energy on Ca, 23% on Hf, 23% on Ge and 22% on O, and moves the atoms mostly along c. Ca moves furthest.", "The sums over the modes don't count as values, since they need every mode to be real, which is in doubt. With every imaginary mode taken as a real one of the same size, the sums over the zone give a mean frequency of 384 cm⁻¹, a zero-point energy of 71.4 meV per atom, and at 298 K an entropy of 20.0 and a heat capacity of 18.4 J/(K·mol of atoms). The lowest gap in the spectrum runs from 569 to 722 cm⁻¹.", "The dispersion's lines are in the reciprocal axes of the conventional cell, and run from Γ up to the wave that doubles the primitive cell. A point with * is interpolated, which is least sure for the lowest branches, and can make a real mode imaginary. At ζ = 0 the longitudinal modes have their shift for that direction. On a superlattice under 10 Å across, a low mode with * can be off by half or more, as one was in our test of HfVGe. A mode with * that lies below the lowest calculated one may be the interpolation's own error. Here the interpolation may well make the lowest modes too soft."]}, "run_times": {"this_property": ["Our DFT code, r²SCAN single point, 38 runs (11 atoms): from 14 s (96 k-points) to 23 s (120 k-points) on 4 vCPUs (AMD EPYC), summing to 11 min.", "Our DFT code, r²SCAN single point, 136 runs: from 9 s (22 atoms, 48 k-points) to 55 s (88 atoms, 15 k-points) on 16 vCPUs, summing to 37 min.", "Our DFT code, r²SCAN DFPT permittivity and Born charges with their ground state (11 atoms, 75 k-points, further k-points of its own for the field's response): 13 s on 16 vCPUs (AMD EPYC).", "phonopy, phonon spectrum and thermal properties from given force constants (11 atoms): 9 s on 4 vCPUs (Intel Xeon).", "phonopy, phonon density of states from given force constants (11 atoms): 4 s on 4 vCPUs (Intel Xeon).", "phonopy, phonon dispersion from given force constants (11 atoms): 1 s on 4 vCPUs (Intel Xeon).", "Together these used 11 vCPU-hours."]}}